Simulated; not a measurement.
{"formula": "Pd3PtSb2", "space_group": "Cmc2_1", "property": "band gap", "method": {"name": "HSE06, without phonons or spin–orbit coupling, but for the values that name the coupling", "program": "dft", "known_error": "In our tests HSE06 closed several narrow gaps, of up to 0.3 eV, and an optical one of 0.75 eV. A zero can also be false where the real crystal has a lower symmetry."}, "structure": {"cell": {"a": 3.56, "b": 17.495, "c": 6.852}, "sites": [["Pd", "4a", 0, 0.0383, 0], ["Pd", "4a", 0, 0.1712, 0.4006], ["Pd", "4a", 0, 0.413, 0.1808], ["Pt", "4a", 0, 0.3279, 0.5547], ["Sb", "4a", 0, 0.2039, 0.7843], ["Sb", "4a", 0, 0.4433, 0.8072]], "relaxed_in": "r²SCAN", "starting_structure": "a calculated one, made by putting other elements into a structure from the Materials Project or the Crystallography Open Database and relaxing it with the learned potential PET-OMat"}, "values": {"band_gap_eV": 0.0, "band_gap_with_spin_orbit_eV": 0.0}, "ground_state": {"method": "r²SCAN", "program": "dft", "energy_above_hull_meV_per_atom": 15, "band_gap_eV": 0.0, "band_gap_with_spin_orbit_eV": 0.0, "magnetic_order": "none"}, "notes_on_the_results": {"notes": ["When HSE06 is made self-consistent with spin–orbit coupling, there is still no gap."]}, "run_times": {"this_property": ["HSE06 single point with band energies (12 atoms, 80 k-points, bands at 10 k-points): 73 s on 16 vCPUs (Intel Xeon).", "r²SCAN+SOC single point with band energies (12 atoms, 120 k-points, with a search for the band edges over many further k-points): 75 s on 16 vCPUs (AMD EPYC).", "HSE06+SOC single point with band energies (12 atoms, 80 k-points, bands at 3 k-points): 6.2 min on 32 vCPUs (AMD EPYC).", "Together these used 4.0 vCPU-hours."]}}